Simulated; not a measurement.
{"formula": "TiNbPd4", "space_group": "Pmmm", "property": "relaxed structure and formation energy", "method": {"name": "r²SCAN", "program": "dft", "known_error": "On alloys and other crystals with few anions or none in our tests, it missed measured formation enthalpies by 0.05 eV per atom and volumes by 1.5% on average. Its competing phases and elements may have used any of our builds. Put on one zero, their energies agreed within 0.13 meV per atom in nine of ten, but about one magnetic run in fifty ended in another state."}, "notes": ["A learned potential took the relaxation's first steps, and DFT finished it. No distortion of lower symmetry was looked for, except any that an order of spins or orbitals brings, so the crystal may be unstable against one.", "The hull is built from a list of measured and predicted phases of these elements, in the same method. Most of those were relaxed by a learned potential and then loosely by DFT, which in a few left the potential's cell as it was.", "In our tests the cohesive energies of 22 transition metals missed by 0.4 eV per atom on average, and a compound carries its elements' errors in proportion.", "The states at the Fermi level are averaged over about 0.1 eV.", "A label such as Pd1 counts that element's sites, in the structure's order.", "The formation energy is relative to ω-Ti (lower in r²SCAN than its usual form), bcc Nb and fcc Pd (ferromagnetic in r²SCAN, unlike the real metal; the moments lower that metal by about 10 meV per Pd atom).", "Our list of phases has no other structure of this formula, so none was compared."], "structure": {"cell": {"a": 2.902, "b": 3.744, "c": 8.482}, "sites": [["Ti", "1a", 0, 0, 0], ["Nb", "1h", 0.5, 0.5, 0.5], ["Pd", "2q", 0, 0, 0.3337], ["Pd", "2t", 0.5, 0.5, 0.1609]], "relaxed_in": "r²SCAN", "before_relaxation": {"source": "a calculated one from the Alexandria database", "space_group": "Pmmm", "cell": {"a": 2.91, "b": 3.806, "c": 8.523}, "sites": [["Ti", "1a", 0, 0, 0], ["Nb", "1h", 0.5, 0.5, 0.5], ["Pd", "2q", 0, 0, 0.3334], ["Pd", "2t", 0.5, 0.5, 0.1609]]}}, "values": {"formation_energy_eV_per_atom": -0.526, "energy_above_hull_meV_per_atom": 26, "cohesive_energy_eV_per_atom": 5.11, "band_gap_eV": 0.0, "states_at_fermi_level_per_eV_per_atom": 0.67, "unenhanced_sommerfeld_coefficient_mJ_per_K2_per_mol_of_atoms": 1.59, "density_g_per_cm3": 10.21, "volume_Å3_per_atom": 15.36, "magnetic_order": "none", "dimensions_of_bonding": 3, "is_polar": false, "nearest_neighbours_Å": {"Pd–Pd": 2.73, "Ti–Pd": 2.73, "Nb–Pd": 2.76}, "neighbours": {"Ti": "10 Pd (8 at 2.73 and 2 at 2.83 Å) and 2 Ti at 2.90 Å [cuboctahedron]", "Nb": "10 Pd (8 at 2.76 and 2 at 2.88 Å) and 2 Nb at 2.90 Å [cuboctahedron]", "Pd1": "4 Nb at 2.76 Å, 7 Pd (4 at 2.79, 1 at 2.82 and 2 at 2.90 Å) and 1 Ti at 2.83 Å [cuboctahedron]", "Pd2": "7 Pd (1 at 2.73, 4 at 2.79 and 2 at 2.90 Å), 4 Ti at 2.73 Å and 1 Nb at 2.88 Å [cuboctahedron]"}, "lowest_mixture_of_other_formulas": [{"formula": "TiPd3", "space_group": "P6_3/mmc", "share_of_atoms": 0.667, "formation_energy_eV_per_atom": -0.658, "structure_is_from": "the Materials Project"}, {"formula": "NbPd2", "space_group": "Immm", "share_of_atoms": 0.167, "formation_energy_eV_per_atom": -0.436, "structure_is_from": "the Materials Project"}, {"formula": "Nb2Pd", "space_group": "Fmmm", "share_of_atoms": 0.167, "formation_energy_eV_per_atom": -0.244, "structure_is_from": "the Materials Project"}], "energy_above_that_mixture_meV_per_atom": 26}, "notes_on_the_results": {"notes": ["No lower state came from starting with parallel or opposed spins."]}, "run_times": {"relaxation_and_ground_state": ["The learned potential PET-MAD, first guess at the structure, which DFT may not use (6 atoms): 11 s on 4 vCPUs (AMD EPYC).", "r²SCAN single point, 13 runs: from 8 s (6 atoms, 100 k-points, spin-polarised) to 33 s (12 atoms, 192 k-points, spin-polarised, light settings) on 4 vCPUs, summing to 3.2 min.", "r²SCAN relaxation (6 atoms, 378 k-points, 5 steps): 18 s on 4 vCPUs (AMD EPYC).", "r²SCAN relaxation (6 atoms, 980 k-points, 6 steps): 11 s on 16 vCPUs (AMD EPYC).", "r²SCAN single point with band energies (6 atoms, 480 k-points, bands at 408 k-points): 9 s on 16 vCPUs (AMD EPYC).", "Together these used 20 vCPU-minutes."]}}